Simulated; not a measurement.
{"what": "The least recoil energy that knocks O off a surface, as in sputtering and in the ion step of plasma atomic layer etching", "surface": "bare α-MoO₃(010)", "kick": "It's given to the O atom, along the outward normal.", "series": "Other records change the material, its ending, the modifier, its coverage, the kicked atoms or the angle.", "method": "Born–Oppenheimer molecular dynamics in plane-wave PAW DFT, with r²SCAN in VASP, a cutoff of 400 eV and no dipole correction. It has Γ alone, Gaussian smearing of 0.08 eV, whose free energy it follows, and the PAW files Mo and O.", "search": "The kicked atoms are given one common velocity, and the rest start still, at 0 K. Velocity Verlet moves them on VASP's forces, with no thermostat and a time step that keeps each move under about 0.1 Å. As bonds stretch, the electrons are solved again from spin-polarised starts, and a lower state is taken. A trial near the threshold then goes back to about where that state became the lower. The energy that it still gains is added to the outward motion of the kicked atoms and their ligands. A trial ends once the leading atom has turned back, or has come clear, with whatever it carries, by 2.5 Å more than the covalent radii's sum and at least 4 Å, or by 0.8 Å less once it's over the whole slab and pulled by under 0.2 eV/Å. One that does neither in 1.6 ps or 700 steps, or that nears the slab's next image, counts as not leaving. One that is clear counts as leaving if it has energy to spare. That is its kinetic energy along the normal, less the binding that remains and the numerical drift of the total energy, of which a hot molecule, or one with atoms that weren't kicked, is charged only its rise's share. The binding comes from the slab and the fragment calculated apart, each neutral and as it stands. Kicks are tried until one that takes it off and one that doesn't lie within 6%. That assumes that a stronger kick never does less, which can fail where the atom runs into others or can take them with it. Where that seemed likely, a weaker kick was tried too.", "limits": "This is one site and one direction, and counts only the first flight. What leaves is taken to be neutral, and the electrons stay in their lowest state that was found. Their total spin is free to change, which a real flight may be too quick for, and would then cost more. There are no vibrations, which would spread the threshold, and no spin–orbit coupling, which would lower it for a heavy open-shell atom. It isn't the ion energy at which sputtering begins, since an ion passes on only part of its energy, and that has to be turned outwards.", "check_against_measurements": "Three thresholds in r²SCAN were checked against electron-beam damage. A threshold's largest part is the energy to free an atom, which was checked by 24 elements' cohesive energies, without zero-point or spin–orbit terms. In r²SCAN those are a mean of 0.36 eV (6%) off, and the differences between elements 0.51 eV (25%), of which 94% have the right sign. The three thresholds meet the marks that were set beforehand, and those differences miss theirs, of 20%. Neither check has a surface of this sort, so it's unchecked.", "slab": "Mo₁₈O₅₄, over 129 Å². The slab was cut from the bulk crystal, with one double layer of octahedra, of which the lower Mo and two in three of their O are held. The face's indices are those of the setting Pbnm. The slab is one sheet, which is too thin for a step that removes Mo. Its lattice is r²SCAN+rVV10's, from our DFT code. Its free atoms were relaxed in r²SCAN in VASP, to a largest force of 0.03 eV/Å.", "threshold_in_r²SCAN": {"eV": 10.1, "between_eV": [9.801, 10.34], "found": "as the middle of those two kicks, to within 2.7%", "the_O_leaves_just_above_it_as": "O", "ratio_to_the_frozen_removal_energy": 1.4}, "the_kicked_atoms": {"about": "In r²SCAN, before the kick. Bonds are judged by distance, up to 1.25 times the covalent radii's sum, but none is counted between a compound's cations, and only one for an H on a non-metal. Bader's charges scatter by about 0.1 e between like atoms.", "kicked_mass_Da": 16.0, "depth_of_the_O_under_the_highest_atom_Å": 1.95, "bonds_to_the_rest_Å": {"O–Mo": [1.77, 2.17]}, "Bader_charges_e": {"the_kicked_O": -0.86, "mean_of_the_atoms_that_hold_it": {"Mo": 2.46}}, "the_slab's_gap_on_these_k_points_eV": 2.36}, "frozen_removal_energy": {"about": "The energy to take the kicked atoms far away with every atom frozen, theirs and the slab's, as single points on the r²SCAN structure. The slab and the free atoms are each neutral, and each the lowest that a few starting spins led to. The other methods start from r²SCAN's electronic states, and only rVV10 has long-range dispersion. Nothing relaxes, so it's more than a desorption energy.", "eV": {"r²SCAN": 7.17, "r²SCAN+rVV10": 7.29, "PBEsol": 7.84, "RPBE": 6.71, "HSE06": 6.65}, "the_methods": "agree that it costs energy", "spread_eV": 1.19, "spread_%_of_r²SCAN's": 16.6, "moments_in_r²SCAN_μB": {"free O": 2, "the slab that is left": 2.0}}, "trials_in_r²SCAN": [{"kick_eV": 9.801, "outcome": "the O turned back", "after_fs": 75, "steps_calculated": 47, "highest_rise_Å": 3.06, "gained_by_changes_of_spin_state_eV": 0.17, "drift_of_the_total_energy_%_of_the_kick": 0.7}, {"kick_eV": 10.34, "outcome": "O leaves", "after_fs": 165, "steps_calculated": 82, "highest_rise_Å": 5.91, "kinetic_energy_along_the_normal_eV": 0.42, "binding_that_remains_eV": 0.02, "spare_eV": 0.32, "gained_by_changes_of_spin_state_eV": 0.1, "drift_of_the_total_energy_%_of_the_kick": 0.8}], "the_slowest_flight_that_left": {"about": "In r²SCAN, after the kick of 10.34 eV. The rise, the kinetic energy and the pull are along the normal, for the centre of mass of the kicked atoms with any ligands that hung on them, less any that have broken away. Their moment is that within the PAW spheres, which hold only part of it.", "columns": ["fs", "rise_Å", "kinetic_energy_eV", "the_cell's_potential_energy_eV", "pull_back_eV_per_Å", "moment_μB"], "rows": [[4.88, 0.54, 9.6, 0.75, 2.8, 0.0], [10.13, 1.07, 7.41, 2.78, 5.27, 0.0], [15.29, 1.51, 4.79, 4.84, 6.05, 0.0], [22.89, 2.04, 3.3, 5.86, 2.87, 0.85], [32.34, 2.57, 1.93, 6.97, 2.29, 1.17], [44.76, 3.08, 1.0, 7.78, 1.38, 1.34], [61.06, 3.55, 0.56, 7.83, 0.64, 1.5], [82.06, 4.05, 0.42, 6.94, 0.14, 1.56], [105.27, 4.56, 0.41, 8.09, -0.06, 1.56], [125.55, 5.02, 0.43, 7.91, -0.02, 1.56], [149.55, 5.57, 0.43, 7.92, 0.02, 1.57]], "hardest_pull_eV_per_Å": 6.2, "at_a_rise_of_Å": 1.43, "as_O_comes_clear": {"angle_from_the_normal_deg": 29, "kinetic_energy_of_its_sideways_motion_eV": 0.13, "kinetic_energy_of_the_slab_eV": 2.13, "largest_move_of_an_atom_of_the_slab_Å": 1.37}}, "least_energy_of_a_particle_that_could_give_the_kick": {"about": "By the kinematics of one elastic head-on collision, from the r²SCAN threshold. They hold only for one direct hit from behind the atom, as by an electron that has crossed a thin foil, and aren't thresholds for a plasma's ions.", "an_ion_eV": {"He": 15.7, "Ne": 10.2, "Ar": 12.3, "Kr": 18.7, "Xe": 26.0}, "an_electron_keV": 68.8}, "tests_of_the_method": {"The frozen removal energy in r²SCAN on a shifted 2×2 mesh": {"eV": 7.27, "difference_eV": 0.1, "difference_%": 1.4}}, "structure": {"about": "In Å, with atoms counted from 0.", "cell": [[11.036, 0.0, 0.0], [0.0, 11.71, 0.0], [0.0, 0.0, 20.2]], "symbols": ["O", "O", "O", "O", "O", "O", "O", "O", "O", "Mo", "Mo", "Mo", "Mo", "Mo", "Mo", "Mo", "Mo", "Mo", "O", "O", "O", "O", "O", "O", "O", "O", "O", "O", "O", "O", "O", "O", "O", "O", "O", "O", "O", "O", "O", "O", "O", "O", "O", "O", "O", "O", "O", "O", "O", "O", "O", "O", "O", "O", "Mo", "Mo", "Mo", "Mo", "Mo", "Mo", "Mo", "Mo", "Mo", "O", "O", "O", "O", "O", "O", "O", "O", "O"], "positions": [[2.754, 3.767, 2.0], [2.754, 7.671, 2.0], [2.754, 11.574, 2.0], [6.432, 3.767, 2.0], [6.432, 7.671, 2.0], [6.432, 11.574, 2.0], [10.11, 3.767, 2.0], [10.11, 7.671, 2.0], [10.11, 11.574, 2.0], [2.754, 3.602, 3.657], [2.754, 7.505, 3.657], [2.754, 11.408, 3.657], [6.432, 3.602, 3.657], [6.432, 7.505, 3.657], [6.432, 11.408, 3.657], [10.111, 3.602, 3.657], [10.111, 7.505, 3.657], [10.111, 11.408, 3.657], [2.754, 1.868, 3.876], [2.754, 5.771, 3.876], [2.754, 9.674, 3.876], [6.432, 1.868, 3.876], [6.432, 5.771, 3.876], [6.432, 9.674, 3.876], [10.111, 1.868, 3.876], [10.111, 5.771, 3.876], [10.111, 9.674, 3.876], [0.914, 11.715, 4.212], [0.914, 3.909, 4.212], [0.914, 7.812, 4.212], [4.593, 11.715, 4.212], [4.593, 3.909, 4.212], [4.593, 7.812, 4.212], [8.271, 11.715, 4.212], [8.271, 3.909, 4.212], [8.271, 7.812, 4.212], [2.754, 11.689, 6.082], [2.754, 3.882, 6.082], [2.754, 7.785, 6.082], [6.432, 11.689, 6.082], [6.432, 3.882, 6.082], [6.432, 7.785, 6.082], [10.111, 11.689, 6.082], [10.111, 3.882, 6.082], [10.111, 7.785, 6.082], [0.914, 2.024, 6.366], [0.914, 5.927, 6.365], [0.914, 9.83, 6.366], [4.593, 2.024, 6.366], [4.593, 5.927, 6.365], [4.592, 9.831, 6.366], [8.271, 2.024, 6.365], [8.271, 5.927, 6.365], [8.271, 9.831, 6.366], [0.916, 0.27, 6.628], [0.916, 4.173, 6.629], [0.915, 8.077, 6.629], [4.594, 0.27, 6.628], [4.594, 4.174, 6.628], [4.594, 8.077, 6.628], [8.273, 0.27, 6.628], [8.273, 4.173, 6.628], [8.273, 8.077, 6.629], [0.915, 0.144, 8.312], [0.915, 4.048, 8.312], [0.915, 7.949, 8.312], [4.593, 0.144, 8.312], [4.594, 4.047, 8.312], [4.593, 7.95, 8.312], [8.272, 0.144, 8.311], [8.272, 4.047, 8.311], [8.272, 7.95, 8.311]], "held_atoms": [0, 1, 2, 3, 4, 5, 6, 7, 8, 9, 10, 11, 12, 13, 14, 15, 16, 17, 18, 19, 20, 21, 22, 23, 24, 25, 26], "kicked_atoms": [45], "direction_of_the_kick": [0, 0, 1], "moves_of_over_0.2_Å_by_the_end_of_the_trial_at_10.34_eV": {"O 36": [-0.21, 0.05, 0.88], "O 37": [-0.07, 0.13, 0.14], "O 39": [0.0, 0.21, -0.02], "O 42": [0.21, 0.05, 0.88], "O 45": [0.0, -1.83, 5.91], "O 48": [-0.19, -0.08, 0.17], "O 51": [0.19, -0.08, 0.17], "Mo 54": [0.0, -0.7, 0.9], "Mo 55": [-0.01, 0.21, 0.16], "Mo 57": [0.03, -0.09, 0.25], "Mo 60": [-0.04, -0.08, 0.24], "O 63": [0.0, -1.03, 0.91], "O 64": [-0.01, 0.52, 0.16], "O 65": [0.0, 0.19, -0.14], "O 66": [0.46, 0.07, 0.19], "O 69": [-0.47, 0.08, 0.19]}}, "run_times": ["r²SCAN relaxation in VASP (72 atoms): 1,093 s on 16 vCPUs (Intel Xeon).", "single point in VASP (r²SCAN), 5 runs (71 to 72 atoms): 113 to 742 s each on 16 vCPUs (AMD EPYC, Intel Xeon).", "single points of a free atom or molecule in VASP, in several spin states (r²SCAN) (1 atoms): 37 s on 16 vCPUs (AMD EPYC).", "a leg of a r²SCAN trajectory in VASP, 7 runs (72 atoms): 3,081 to 5,593 s each on 16 vCPUs (AMD EPYC).", "single points in VASP (r²SCAN, r²SCAN+rVV10, PBEsol, RPBE), 2 runs (71 to 72 atoms): 174 to 338 s each on 16 vCPUs (AMD EPYC, Intel Xeon).", "single points of a free atom or molecule in VASP, in several spin states (r²SCAN, r²SCAN+rVV10, PBEsol, RPBE) (1 atoms): 45 s on 16 vCPUs (AMD EPYC).", "r²SCAN single point in VASP, with Bader's charges by critic2 (72 atoms): 171 s on 16 vCPUs (AMD EPYC).", "single points in VASP (r²SCAN, HSE06), 2 runs (71 to 72 atoms): 468 to 1,218 s each on 16 vCPUs (AMD EPYC).", "single points of a free atom or molecule in VASP, in several spin states (r²SCAN, HSE06) (1 atoms): 55 s on 16 vCPUs (AMD EPYC)."]}